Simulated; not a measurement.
{"formula": "SeO2", "space_group": "Pmc2_1", "property": "orbital make-up of the electronic states", "method": {"name": "r²SCAN+rVV10, with Löwdin's projections of the states", "program": "our DFT code", "known_error": "In our tests on 61 crystals, our DFT code and VASP agreed within 0.05 eV on a centre and 1 point on a share nine times in ten, but another choice of orbitals often changes a share by 10 to 60% of itself, and typically moves a centre by 0.1 eV, or by 0.3 for an early metal's d and 0.7 for a metal's p."}, "notes": ["Our DFT code projects the states on free atoms' orbitals, made orthogonal by Löwdin's method, and our own script averages over energy, so counts and shares are approximate.", "A shell's centre is the mean energy of the middle 80% of its filled states, over all its element's atoms, and its marks are the means around their 10% and 90% points. Its count includes its share of the bonds, so a formally empty shell has one too.", "What a shell has below the lowest energy that is counted, as in the 2s bands of N, O and F, is left out, so its count can be short.", "Energies are from the valence-band top, and states are counted down to −12 eV. A shell may have gaps between its marks, so its centre is a mean and needn't be a level. Weight in a distant band can pull a mark far out, and the centre too.", "The shares of the highest filled and the lowest empty state are means over any states that are degenerate with them. Those within 0.3 eV can differ, since a flatter band nearby can outweigh that state.", "The rest of the states lies in shells that aren't named, such as most elements' outer s, or in no orbital, as between the atoms.", "These states are calculated without spin–orbit coupling, which would split Se 4p.", "The remaining notes are on the crystal's structure and ground state.", "The gap in r²SCAN+rVV10 is typically 20 to 30% too narrow, by our tests."], "structure": {"cell": {"a": 5.081, "b": 4.496, "c": 14.602}, "sites": [["Se", "2a", 0, 0.0252, 0], ["Se", "2a", 0, 0.4576, 0.2522], ["Se", "2b", 0.5, 0.1651, 0.6892], ["Se", "2b", 0.5, 0.4123, 0.9418], ["O", "2a", 0, 0.1024, 0.2321], ["O", "2a", 0, 0.3264, 0.474], ["O", "2b", 0.5, 0.0254, 0.5864], ["O", "2b", 0.5, 0.4428, 0.3397], ["O", "4c", 0.249, 0.4409, 0.669], ["O", "4c", 0.2502, 0.1366, 0.9195]], "relaxed_in": "r²SCAN+rVV10", "starting_structure": "a calculated one from the Materials Project"}, "values": {"filled_shells": {"Se 4p": {"electrons_per_atom": 2.1, "centre_eV": -4.77, "lower_mark_eV": -7.6, "upper_mark_eV": -1.5}, "O 2p": {"electrons_per_atom": 4.7, "centre_eV": -2.54, "lower_mark_eV": -6.4, "upper_mark_eV": -0.4}}, "shares_within_0.3_eV_of_the_valence_band_top_percent": {"O 2p": 84, "Se 4p": 6, "the rest": 9}, "shares_within_0.3_eV_of_the_conduction_band_bottom_percent": {"Se 4p": 59, "O 2p": 27, "the rest": 14}, "shares_of_the_highest_filled_state_percent": {"O 2p": 83, "Se 4p": 7, "the rest": 10}, "shares_of_the_lowest_empty_state_percent": {"Se 4p": 58, "O 2p": 23, "the rest": 19}}, "ground_state": {"method": "r²SCAN+rVV10", "program": "our DFT code", "energy_above_hull_meV_per_atom": 0, "magnetic_order": "none"}, "run_times": {"this_property": ["Our DFT code, r²SCAN+rVV10 single point with density of states (24 atoms, 90 k-points, 572-point k-mesh for the density of states): 68 s on 16 vCPUs (AMD EPYC)."]}}